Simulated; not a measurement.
{"formula": "Y6CrSb2", "space_group": "P-62m", "property": "magnetocrystalline anisotropy and orbital moments", "method": {"name": "r²SCAN with spin–orbit coupling, in the projected form, by second variation, summed by tetrahedra", "program": "dft", "known_error": "On 20 ferromagnetic metals in our tests, given their measured structures and orders, it had the measured easy direction for 16 and the anisotropy constant within a factor of two for 10, but another order can reverse its sign. r²SCAN has no unique form for spins that can tilt. On 60 random magnets with small cells, in the DFT code but with smearing, older PAW data and coarser k-meshes, the spin–orbit part in its multicollinear form, which we trust less, differed from the projected form's by a median of 21%, and had the other sign for 6. In the projected form, second variation came within 10% of self-consistent runs for 56 of the 58 of those that had both."}, "notes": ["The anisotropy is for 0 K, and includes the dipolar energy. We haven't tested the orbital moments against measurements.", "An element's sites are numbered as they come in the structure.", "The remaining notes are on the crystal's structure and ground state.", "r²SCAN puts the magnetic metals Cr, Fe and Co too low in energy beside many of their compounds, so one that has been made can seem unstable, most of all where that element is among its competing phases.", "r²SCAN+rVV10 can give a metal moments that are too large, or that the real one lacks, and can choose the wrong order."], "values": {"anisotropy_constant_MJ_per_m3": -0.15, "anisotropy_energy_meV_per_magnetic_atom": -0.23, "easy_plane_at_right_angles_to": "c", "direction_is_clear_of_the_k_point_error": true, "orbital_moments_μB": {"spins along c": {"Y1": -0.019, "Y2": -0.008, "Cr": -0.02, "Sb": 0.002}, "spins along a": {"Y1": -0.013, "Y2": -0.011, "Cr": -0.025, "Sb": 0.003}}}, "structure": {"cell": {"a": 8.231, "c": 4.307}, "sites": [["Y", "3f", 0.408, 0, 0], ["Y", "3g", 0.7561, 0, 0.5], ["Cr", "1a", 0, 0, 0], ["Sb", "2d", "1/3", "2/3", 0.5]], "relaxed_in": "r²SCAN+rVV10", "starting_structure": "a calculated one from the Alexandria database"}, "ground_state": {"method": "r²SCAN+rVV10", "program": "dft", "energy_above_hull_meV_per_atom": 7, "magnetic_order": "ferrimagnetic"}, "notes_on_the_results": {"notes": ["Spin–orbit coupling is added to the collinear state by second variation. In r²SCAN the spin moments within atomic spheres are Y1 0.40, Y2 0.27, Cr −3.60 μB. The magnetic atoms are taken to be those of Cr.", "The spins lie in the plane at right angles to c. Along c they cost 0.231 meV per magnetic atom more, so K = −0.146 MJ/m³, to within about 0.008 from the k-points and how they are summed.", "In meV per magnetic atom, the energy along a less that along c is made of −0.241 from spin–orbit coupling in second variation with smearing, −0.010 from removing the smearing and +0.019 from the dipolar fields between the atoms (without a sample's shape). Half the change in each element's spin–orbit energy is Y −0.231, Cr −0.014, Sb +0.007. That splits what two elements cause together equally between them, and would add up to the first part if second order were exact.", "Orbital moments are means over a site's atoms, projected on orthogonalised (Löwdin) atomic orbitals, in second variation, and positive where parallel to the atom's spin.", "The dipolar part is summed over the spin density of the run without spin–orbit coupling. It leaves out each atom's field on itself, taking an atom to be all the points that lie nearest to it. With touching spheres as the atoms, it would be +0.012 meV per magnetic atom, in place of +0.019.", "In its projected form, r²SCAN sees the spin density only along the direction that is being tested, so a tilt of the spins away from that direction has no exchange field.", "The finest k-mesh has 1,800 points. The directions' energies are summed on it by tetrahedra, which have no smearing but converge more slowly with the k-mesh. The density, the spin and orbital moments and the elements' shares have a Gaussian smearing of 0.1 eV. The PAW data and the cutoff, of 528 eV, are the defaults of the DFT code."]}, "run_times": {"this_property": ["r²SCAN single point (9 atoms, 225 k-points, spin-polarised): 36 s on 4 vCPUs (Intel Xeon).", "NumPy and SciPy, dipolar sum over the spin density: 7 s on 4 vCPUs (Intel Xeon).", "r²SCAN single point with force-theorem magnetic anisotropy, continued from the converged state (9 atoms, 225 k-points, 1,800-point k-mesh for the non-self-consistent bands, spin-polarised): 3.4 min on 4 vCPUs (Intel Xeon).", "Together these used 17 vCPU-minutes."]}}